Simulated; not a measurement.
{"formula": "MgCdS2", "space_group": "I-42d", "property": "orbital make-up of the electronic states", "method": {"name": "r²SCAN, with Löwdin's projections of the states", "program": "our DFT code", "known_error": "In our tests on 61 crystals, our DFT code and VASP agreed within 0.05 eV on a centre and 1 point on a share nine times in ten, but another choice of orbitals often changes a share by 10 to 60% of itself, and typically moves a centre by 0.1 eV, or by 0.3 for an early metal's d and 0.7 for a metal's p."}, "notes": ["Our DFT code projects the states on free atoms' orbitals, made orthogonal by Löwdin's method, and our own script averages over energy, so counts and shares are approximate.", "A shell's centre is the mean energy of the middle 80% of its filled states, over all its element's atoms, and its marks are the means around their 10% and 90% points. Its count includes its share of the bonds, so a formally empty shell has one too.", "In our tests against measurement (in arXiv:1505.05245 and arXiv:2007.11150), r²SCAN put the d states of Zn and Cd 1.6 to 3.2 eV too high.", "Energies are from the valence-band top, and states are counted down to −17 eV. A shell may have gaps between its marks, so its centre is a mean and needn't be a level. Weight in a distant band can pull a mark far out, and the centre too.", "The shares of the highest filled and the lowest empty state are means over any states that are degenerate with them. Those within 0.3 eV can differ, since a flatter band nearby can outweigh that state.", "The remaining notes are on the crystal's structure and ground state.", "The gap in r²SCAN is typically 20 to 30% too narrow, by our tests."], "caution": "Some of these results are doubtful; see the notes after them.", "structure": {"cell": {"a": 5.763, "c": 11.54}, "sites": [["Mg", "4a", 0, 0, 0], ["Cd", "4b", 0, 0, 0.5], ["S", "8d", 0.2351, 0.25, 0.125]], "relaxed_in": "r²SCAN", "starting_structure": "a calculated one from the Alexandria database"}, "values": {"filled_shells": {"Cd 4d": {"electrons_per_atom": 10.0, "centre_eV": -7.14, "lower_mark_eV": -7.4, "upper_mark_eV": -6.8}, "S 3p": {"electrons_per_atom": 5.4, "centre_eV": -1.6, "lower_mark_eV": -3.4, "upper_mark_eV": -0.4}}, "shares_within_0.3_eV_of_the_valence_band_top_percent": {"S 3p": 93, "Cd 4d": 4, "the rest": 2}, "shares_within_0.3_eV_of_the_conduction_band_bottom_percent": {"S 3p": 9, "the rest": 91}, "shares_of_the_highest_filled_state_percent": {"S 3p": 94, "Cd 4d": 4, "the rest": 1}, "shares_of_the_lowest_empty_state_percent": {"S 3p": 4, "the rest": 96}}, "ground_state": {"method": "r²SCAN", "program": "our DFT code", "energy_above_hull_meV_per_atom": 16, "magnetic_order": "none"}, "notes_on_the_results": {"notes": ["The rest of the states lies in shells that aren't named, such as most elements' outer s, or in no orbital, as between the atoms. At the conduction-band bottom it is so large that the named shells are a poor description. Most metals' empty p shells aren't projected on, so their neighbours' counts and shares take in part of that weight."]}, "run_times": {"this_property": ["Our DFT code, r²SCAN single point with density of states (8 atoms, 5×5×5 k-mesh, 11×11×11 k-mesh for the density of states): 13 s on 16 vCPUs (AMD EPYC)."]}}